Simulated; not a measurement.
{"material": "amorphous SiO₂/largely crystalline HfO₂ with an oxide layer of 75% Ba and 25% Eu", "family": "dipole layers between amorphous silica and largely crystalline hafnia", "design": {"dopant": "Eu", "codopant": "Ba", "share": 75}, "added_cations_1e14_per_cm2": {"Ba": 5.44, "Eu": 1.81}, "method": "Learned potentials made this structure. NEP89 quenched the two films, and PET-MAD relaxed them, and then, with every mass set to 25 u, melted the middle of the stack at 5000 K, held it at 3200 K for 4.5 ps, cooled it to 1400 K in 9 ps and then to 100 K, and relaxed it. r²SCAN in VASP at 420 eV (PAW, Γ point, dipole correction) then relaxed it for up to 12 steps, towards 0.12 eV/Å. Atoms tagged 0 stayed where the potentials put them, and those tagged 2 moved as one body. A threshold shift is the vacuum step of a blank, which is the same stack with a layer of HfO₂, less this stack's. The learned potential is poor for open 4f shells, so it melted Y in place of Eu, and only the DFT relaxation tells the two apart. There Eu is trivalent, with its 4f electrons held in the core, so their levels are left out of the gap. Our DFT code has no PAW file of Eu, Gd or Yb with 4f in the core, so VASP calculated these cells. The undoped ones are our DFT code's.", "check_against_measurements": "This method missed its check: for six elements, differences between mean shifts were 0.32 V off, where 0.25 was allowed and predicting no change gives 0.44. That supports a large change's direction, and not its size. The other quantities are unchecked. No measured shift was compared for Ba. No measured shift was compared for Eu.", "limits": "There is no silicon channel, gate metal or fixed charge, and the layer was put at the interface by hand. The potentials have no explicit long-range electrostatics. PET-MAD's energies favour large dipoles more than r²SCAN's do, so it probably exaggerates differences between layers. The slab's free faces can set its gap. The melt's height is fixed by an assumed volume for each oxide, which the added thickness mostly repeats.", "note": "This is one small glass. Its step scatters from glass to glass by 0.6 to 1.2 V, depending on the layer, so only the mean of many is a prediction. A state's shares are of its weight inside VASP's PAW spheres, and another division would give other shares.", "zero_of_the_shifts": "The blank only adds HfO₂ to HfO₂, which should shift nothing, yet its vacuum step lies 0.26 ± 0.05 V from that of the stack with no layer, for an unknown cause. So the zero of these shifts is unsure by about that much, and those from the blank were mostly more negative than the measured ones.", "threshold_shift_of_all_cells_V": {"mean": -1.198, "standard_error": 0.086, "cells": 127, "mean_from_the_stack_with_no_layer": -0.934}, "r2SCAN": {"vacuum_step_hafnia_less_silica_eV": -0.433, "slab_gap_eV": 4.248, "highest_filled_state_shares": {"O": 0.9, "Si": 0.0, "Hf": 0.02, "Ba": 0.02, "Eu": 0.06}, "lowest_empty_state_shares": {"O": 0.14, "Si": 0.0, "Hf": 0.86, "Ba": 0.0, "Eu": 0.0}, "threshold_shift_V": -1.16, "largest_force_left_eV_per_angstrom": 0.15, "dopants": {"Ba": {"effective_coordination_number": 5.54, "oxygen_bond_angstrom": 2.708, "share_of_its_oxygens_on_Si": 0.56, "share_of_its_oxygens_on_Hf": 0.44}, "Eu": {"effective_coordination_number": 5.05, "oxygen_bond_angstrom": 2.279, "share_of_its_oxygens_on_Si": 0.56, "share_of_its_oxygens_on_Hf": 0.33}}, "Si_O_Si_bridges": 43, "oxygens_on_one_Si": 10, "O_O_bonds": 0}, "structure_from_the_learned_potentials": {"cell_angstrom": [10.5, 10.5, 30.0], "elements": "O O O Si O O Si O O Si Si Si O O Si Si O Si O Si O Si Si Si O O Si O Si O O O Si Si O O Si O O Si O O Si O O O O O O O O O O Si O Si Si O O Si O O O O O O O O Si O O O O O O O Hf Hf Hf Hf Hf Hf O Hf O Hf O O O O Hf O Hf O O O Hf O O Hf O O O O O O Hf Hf O O O O Hf Hf O O O O O O O O O O Hf O O O O O Hf Hf Hf Hf O Hf O Hf O O O O O Hf O O O Ba O O Ba Eu O Ba O Ba O O Eu Ba Ba", "tags": "10010000100000111011110111110010001010000100001011110011000110000111010121122221211111121222112222112211111121212121211121222121221122221212122111111111111111111", "positions_angstrom": [[7.962, 1.147, 15.079], [1.394, 6.51, 7.695], [8.62, 4.161, 5.438], [0.614, 7.005, 11.42], [8.257, 10.079, 8.978], [5.277, 7.773, 5.91], [3.845, 8.242, 6.478], [9.301, 0.424, 6.876], [4.947, 8.516, 10.248], [4.896, 7.31, 9.188], [1.675, 0.043, 9.063], [8.517, 4.153, 8.566], [9.757, 8.275, 7.609], [2.667, 0.768, 8.026], [9.817, 8.556, 13.677], [7.65, 0.709, 10.072], [4.412, 3.015, 14.261], [6.628, 7.547, 6.764], [4.282, 5.996, 9.919], [3.392, 1.12, 11.314], [4.166, 2.069, 10.259], [7.135, 7.588, 13.206], [4.367, 3.67, 6.48], [5.432, 9.385, 11.482], [0.373, 8.259, 12.433], [10.125, 5.77, 11.95], [8.565, 5.252, 11.639], [10.063, 0.613, 16.784], [2.022, 5.938, 6.313], [6.277, 7.185, 8.33], [5.799, 8.401, 12.7], [3.202, 4.806, 6.346], [3.911, 0.792, 7.016], [8.727, 9.536, 7.527], [6.652, 2.064, 9.661], [3.847, 7.892, 8.082], [9.536, 0.854, 15.238], [3.892, 2.138, 6.058], [4.679, 3.568, 8.07], [0.535, 7.675, 8.416], [0.061, 2.708, 6.607], [8.613, 3.939, 12.575], [7.195, 4.681, 6.108], [7.486, 8.92, 6.696], [1.434, 8.998, 8.66], [0.747, 5.16, 5.596], [10.391, 2.121, 14.623], [3.81, 9.864, 6.235], [0.068, 7.233, 9.904], [8.704, 1.284, 11.095], [8.342, 8.66, 13.008], [2.756, 2.099, 12.419], [7.202, 4.192, 7.646], [10.064, 4.243, 6.257], [7.478, 6.346, 12.134], [3.043, 5.307, 10.834], [5.148, 2.332, 8.998], [7.341, 6.294, 6.047], [0.371, 0.977, 8.862], [3.266, 3.527, 13.263], [2.147, 0.339, 10.584], [2.702, 7.331, 5.723], [9.688, 4.899, 7.709], [8.979, 2.593, 8.682], [5.714, 4.137, 5.63], [2.175, 6.612, 11.436], [2.033, 4.3, 10.162], [8.411, 4.807, 10.056], [9.943, 1.676, 7.731], [3.801, 4.592, 12.129], [5.21, 1.019, 8.012], [6.638, 10.332, 11.025], [10.028, 0.861, 24.562], [8.269, 9.734, 18.882], [10.032, 1.894, 20.357], [1.279, 3.254, 22.546], [3.031, 4.671, 23.028], [1.279, 2.009, 24.134], [8.285, 7.253, 24.137], [10.11, 5.711, 19.196], [6.531, 4.672, 23.027], [8.31, 3.062, 20.389], [1.28, 4.302, 18.797], [8.321, 8.329, 20.377], [10.128, 9.979, 14.428], [3.101, 0.302, 18.925], [6.427, 5.86, 17.238], [8.29, 8.503, 22.555], [4.867, 1.536, 18.752], [1.28, 5.782, 22.747], [10.032, 9.918, 23.04], [1.282, 8.503, 22.554], [1.356, 2.974, 20.343], [9.987, 7.169, 20.632], [10.035, 8.55, 24.517], [3.03, 8.552, 24.51], [8.28, 2.006, 24.132], [3.028, 3.304, 24.502], [6.519, 4.403, 20.875], [6.536, 5.732, 19.246], [10.029, 3.302, 24.508], [4.78, 0.533, 22.743], [9.98, 9.719, 20.883], [8.234, 6.968, 18.819], [6.616, 7.196, 20.722], [1.713, 6.82, 19.508], [4.948, 8.361, 20.462], [3.054, 5.489, 18.757], [4.782, 5.786, 22.739], [1.036, 9.557, 18.823], [6.528, 3.303, 24.498], [3.051, 4.376, 20.837], [3.028, 9.92, 23.036], [6.578, 0.483, 19.306], [3.035, 6.109, 24.556], [8.316, 4.466, 18.939], [8.282, 0.53, 22.748], [10.072, 4.36, 20.896], [1.445, 1.586, 18.69], [6.542, 1.892, 20.729], [3.03, 0.863, 24.558], [3.074, 1.799, 20.574], [1.278, 0.531, 22.749], [4.778, 3.26, 22.544], [6.53, 9.921, 23.036], [8.079, 1.757, 18.675], [6.532, 6.11, 24.555], [5.082, 9.504, 18.828], [8.286, 3.254, 22.546], [8.283, 5.783, 22.744], [9.992, 0.512, 18.84], [4.742, 2.995, 20.399], [4.779, 2.009, 24.128], [4.783, 7.256, 24.134], [10.031, 6.108, 24.56], [10.032, 4.669, 23.032], [9.916, 7.34, 14.74], [1.282, 7.254, 24.138], [3.038, 10.369, 17.029], [6.533, 8.552, 24.508], [3.051, 9.386, 20.701], [4.781, 8.508, 22.552], [6.528, 0.863, 24.556], [1.116, 8.435, 20.474], [8.652, 4.528, 15.644], [3.058, 6.256, 16.98], [6.916, 7.196, 14.731], [0.34, 2.662, 11.177], [4.585, 6.8, 19.301], [4.322, 10.48, 11.998], [1.275, 8.207, 16.558], [10.141, 4.294, 14.236], [10.346, 6.34, 17.366], [6.849, 1.992, 12.955], [4.822, 4.25, 18.803], [4.956, 7.812, 16.567], [1.856, 3.995, 13.926], [6.568, 9.705, 20.925], [8.389, 6.487, 16.377], [2.13, 2.121, 16.105], [6.747, 3.225, 16.692]]}, "structure_after_r2SCAN": {"cell_angstrom": [10.5, 10.5, 30.0], "elements": "O O O Si O O Si O O Si Si Si O O Si Si O Si O Si O Si Si Si O O Si O Si O O O Si Si O O Si O O Si O O Si O O O O O O O O O O Si O Si Si O O Si O O O O O O O O Si O O O O O O O Hf Hf Hf Hf Hf Hf O Hf O Hf O O O O Hf O Hf O O O Hf O O Hf O O O O O O Hf Hf O O O O Hf Hf O O O O O O O O O O Hf O O O O O Hf Hf Hf Hf O Hf O Hf O O O O O Hf O O O Ba O O Ba Eu O Ba O Ba O O Eu Ba Ba", "tags": "10010000100000111011110111110010001010000100001011110011000110000111010121122221211111121222112222112211111121212121211121222121221122221212122111111111111111111", "positions_angstrom": [[8.062, 1.14, 14.989], [1.394, 6.51, 7.695], [8.62, 4.161, 5.438], [0.697, 7.028, 11.372], [8.257, 10.079, 8.978], [5.277, 7.773, 5.91], [3.845, 8.242, 6.478], [9.301, 0.424, 6.876], [4.922, 8.529, 10.222], [4.896, 7.31, 9.188], [1.675, 0.043, 9.063], [8.517, 4.153, 8.566], [9.757, 8.275, 7.609], [2.667, 0.768, 8.026], [9.938, 8.734, 13.443], [7.65, 0.734, 10.035], [4.643, 3.045, 14.161], [6.628, 7.547, 6.764], [4.302, 5.97, 9.863], [3.407, 1.12, 11.327], [4.189, 2.046, 10.262], [7.264, 7.662, 13.022], [4.367, 3.67, 6.48], [5.428, 9.42, 11.432], [0.542, 8.37, 12.268], [10.192, 5.864, 11.979], [8.67, 5.265, 11.615], [10.362, 0.593, 16.468], [2.022, 5.938, 6.313], [6.277, 7.185, 8.33], [5.88, 8.431, 12.604], [3.202, 4.806, 6.346], [3.911, 0.792, 7.016], [8.727, 9.536, 7.527], [6.671, 2.103, 9.622], [3.847, 7.892, 8.082], [9.654, 0.95, 15.028], [3.892, 2.138, 6.058], [4.679, 3.568, 8.07], [0.535, 7.675, 8.416], [0.061, 2.708, 6.607], [8.79, 3.937, 12.495], [7.195, 4.681, 6.108], [7.486, 8.92, 6.696], [1.434, 8.998, 8.66], [0.747, 5.16, 5.596], [10.445, 2.286, 14.479], [3.81, 9.864, 6.235], [0.083, 7.195, 9.878], [8.723, 1.27, 11.059], [8.478, 8.7, 12.719], [2.85, 2.114, 12.46], [7.202, 4.192, 7.646], [10.064, 4.243, 6.257], [7.541, 6.35, 12.045], [3.089, 5.276, 10.796], [5.148, 2.332, 8.998], [7.341, 6.294, 6.047], [0.371, 0.977, 8.862], [3.436, 3.564, 13.229], [2.152, 0.363, 10.582], [2.702, 7.331, 5.723], [9.688, 4.899, 7.709], [8.979, 2.593, 8.682], [5.714, 4.137, 5.63], [2.245, 6.592, 11.392], [2.056, 4.258, 10.176], [8.448, 4.84, 10.031], [9.943, 1.676, 7.731], [3.924, 4.593, 12.052], [5.21, 1.019, 8.012], [6.584, 10.404, 10.954], [10.424, 0.795, 24.132], [8.635, 9.62, 18.479], [10.419, 1.829, 19.998], [1.674, 3.188, 22.116], [3.427, 4.605, 22.597], [1.674, 1.942, 23.704], [8.68, 7.187, 23.707], [10.478, 5.561, 18.74], [6.926, 4.606, 22.596], [8.676, 2.975, 19.975], [1.707, 4.127, 18.391], [8.738, 8.248, 19.981], [10.215, 10.228, 14.008], [3.564, 0.22, 18.553], [6.549, 6.034, 17.031], [8.686, 8.436, 22.124], [5.25, 1.462, 18.337], [1.676, 5.716, 22.316], [10.427, 9.851, 22.61], [1.678, 8.437, 22.124], [1.747, 2.852, 19.958], [10.38, 7.064, 20.225], [10.43, 8.483, 24.086], [3.426, 8.485, 24.08], [8.676, 1.94, 23.702], [3.424, 3.238, 24.072], [6.868, 4.321, 20.503], [6.885, 5.664, 18.925], [10.425, 3.236, 24.077], [5.175, 0.467, 22.313], [10.382, 9.631, 20.476], [8.73, 6.853, 18.44], [7.015, 7.165, 20.267], [1.907, 6.709, 18.87], [5.33, 8.307, 20.072], [3.417, 5.382, 18.383], [5.177, 5.72, 22.309], [1.239, 9.349, 18.37], [6.923, 3.236, 24.068], [3.422, 4.288, 20.434], [3.424, 9.853, 22.606], [6.984, 0.411, 18.897], [3.43, 6.042, 24.125], [8.587, 4.388, 18.557], [8.678, 0.463, 22.318], [10.457, 4.304, 20.42], [1.821, 1.388, 18.373], [6.909, 1.823, 20.309], [3.425, 0.797, 24.128], [3.486, 1.712, 20.185], [1.673, 0.465, 22.319], [5.173, 3.193, 22.113], [6.925, 9.854, 22.605], [8.504, 1.649, 18.351], [6.927, 6.043, 24.124], [5.48, 9.428, 18.427], [8.681, 3.188, 22.116], [8.678, 5.716, 22.313], [10.352, 0.413, 18.515], [5.129, 2.914, 20.018], [5.174, 1.943, 23.698], [5.179, 7.189, 23.703], [10.426, 6.041, 24.129], [10.427, 4.603, 22.601], [10.044, 7.603, 14.593], [1.677, 7.188, 23.708], [3.399, 10.19, 16.69], [6.928, 8.485, 24.077], [3.413, 9.299, 20.228], [5.177, 8.442, 22.121], [6.923, 0.796, 24.126], [1.472, 8.304, 20.025], [8.391, 4.609, 15.235], [3.449, 6.124, 16.615], [7.075, 7.376, 14.564], [0.355, 2.612, 11.298], [4.79, 6.686, 19.155], [4.287, 10.438, 12.002], [1.563, 7.889, 16.289], [10.34, 4.514, 14.402], [10.592, 5.701, 16.698], [7.009, 2.102, 12.895], [5.201, 4.179, 18.436], [5.127, 7.975, 16.159], [2.091, 4.061, 13.959], [6.969, 9.653, 20.512], [8.513, 6.564, 16.135], [2.259, 1.916, 15.81], [6.546, 3.336, 16.278]]}, "run_times": ["melt and quench of 2 cells with the learned potential PET-MAD, 64 runs (161 atoms): 1,944 to 5,264 s each on 4 vCPUs (AMD EPYC, Intel Xeon).", "r²SCAN relaxation in VASP, 128 runs (161 atoms): 1,142 to 6,429 s each on 16 vCPUs (AMD EPYC, Intel Xeon).", "HSE06 single point in VASP, 4 runs (161 atoms): 1,401 to 2,580 s each on 16 vCPUs (AMD EPYC)."]}